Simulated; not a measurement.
{"film": "amorphous In–Ga–Zn oxide (In:Ga:Zn = 1:4:1)", "defect": "two H in an oxygen vacancy", "method": "Plane-wave PAW DFT in VASP 6.6.1, with the potentials In_d, Ga_d_GW, Zn, O and H, at 450 eV, in a periodic amorphous cell of about 72 metal atoms, made self-consistent at the one k-point (¼, ¼, ¼). Each run begins with a rough one in PBEsol, which in a charged cell gives a BRMIX warning, as it starts from neutral atoms. Every run is a single point at a structure that r²SCAN relaxed in our DFT code, in a cell that a learned potential had quenched. A defect's structure is a minimum from a search about one site. It needn't be the lowest there, nor its charge the stable one. The cell has one defect for about 100 O, and a uniform background cancels any charge. Its O are matched to the perfect film's by the least movement, which also names any vacant site, and a distance from the defect is from the nearest of that site and its H. r²SCAN and LAK are meta-GGAs, and HSE06 is a screened hybrid. A quadrupole coupling, as NMR sees it, is C_Q = eQV_zz/h, where V_zz is the largest principal value in size of the electric field gradient at the nucleus, with the atoms at rest and no spin. η is that tensor's asymmetry, from 0 to 1, and near 1 the sign of C_Q means little. Q is 2.85783 for ²H, −25.58 for ¹⁷O, 772 for ¹¹⁵In, 107 for ⁷¹Ga and 122 for ⁶⁷Zn, in mb (Pyykkö, Mol. Phys. 116, 1328, 2018), the last good to 8%. The cores are frozen, so their polarisation is left out. The atoms described are any H, any hydroxyl's O, the nearest metal to any H on metal and, where electrons are trapped, the nearby metal or pair of metals whose spheres gain most s electrons in r²SCAN. Beside an H, those must also match the metals that hold the electrons in our DFT code. If that leaves no O or no metal, the most changed one is added, which is that within 4 Å whose 1s level the defect moves most, up or down. In, Ga and Zn count as bonded to O within 2.65, 2.35 and 2.5 Å, and to H within 2.45, 2.2 and 2.25, and H to O within 1.3.", "film's_making": "The film is modelled by 8 cubic, periodic and stoichiometric cells of 174 atoms, with no surface and no hydrogen of their own. A learned potential cooled each from a melt, at 10 K/ps from 1,900 to 700 K, at no pressure. r²SCAN relaxed the cells to zero pressure, though a cube keeps a shear stress of about 1 GPa, and aged them: it put a vacancy (neutral, and +2) or a proton at each O, or a hydride beside each metal atom, relaxed, undid that and relaxed again, and kept any form that was over 0.04 eV lower with no O–O or metal–metal bond. A wider search can still find lower ones. A sputtered or ALD film isn't made so, and its structure may differ.", "known_errors": "Against PySCF's r²SCAN with all electrons in 11 small molecules, the gradients at In, Ga and Zn were on average 10 to 12% too small with the usual potentials, and 2 to 4% with semicore ones, which free the next s and p shells. With either they were about 4% too small at O, and 3% too large at H. In four cells of amorphous InGaZnO₄, semicore potentials raised In's by 10%, Ga's by 9% and Zn's by 4%. No value here is corrected for that. In five defects' cells with the usual potentials, a cutoff of 600 eV or four k-points moved an element's in r²SCAN by under 1% on average. No larger cell was tried, and no second code has repeated a film.", "lab_check": "Against seven measured couplings of Zn, Ga and O in crystalline oxides and hydroxides, r²SCAN's median miss was 20%, which misses our bar of 15%, LAK's 20% and HSE06's 18%. r²SCAN's were 20 to 26% too small at three Ga, 43% at the one Zn, and up to 17% too large at three O. With semicore potentials, which we tried afterwards, its median miss was 18%. We found none at In or H, or in a film.", "series": "Quadrupole couplings: pairs of H in oxygen vacancies in amorphous In–Ga–Zn oxide (In:Ga:Zn = 1:4:1)", "cell": {"name": "cell 3, site 134", "atoms_with_no_defect": "In12 Ga48 Zn12 O102", "side_Å": 12.95, "film's_density_g/cm³": 5.53}, "charge": "+2", "hydrogen_is": "one H on metal and a hydroxyl", "metals_about_the_vacant_site_in_the_perfect_film": "InGaZn", "atoms_within_4_Å_of_the_defect_or_described_below,_by_their_numbers_in_this_cell,_xyz_in_Å": "the vacant site: 0.34 -0.50 0.42; H 173: 0.00 0.00 0.00; H 174: -2.84 -0.30 2.01; O 149: -3.26 -0.02 1.17; Zn 64: -1.57 0.62 0.34; Ga 22: 1.23 0.56 -1.16; O 76: -1.29 -0.62 3.05; O 113: -3.79 -1.29 3.83; O 146: 2.65 -0.46 -0.18; O 166: -0.23 0.97 -2.37; Ga 50: -2.48 -0.20 4.57; Ga 56: -4.04 -1.61 0.13; Ga 23: -5.30 -0.60 2.97; O 132: -0.71 1.91 1.71; O 141: 1.79 0.29 2.54; In 3: 2.41 -1.61 1.80; Zn 61: -4.39 1.82 1.19; Ga 25: 0.03 0.67 2.91; O 126: -3.01 1.51 4.19; O 96: -2.30 -1.45 -0.84; Ga 51: -1.60 -0.45 -2.39; O 77: -0.24 -1.77 -2.31; O 73: 1.82 2.23 -0.51; Zn 63: -0.94 -2.48 2.47; O 171: -5.49 -1.59 1.44; O 74: -5.61 1.09 2.43; Zn 62: 0.38 3.13 0.46; O 104: -2.63 1.15 -1.42; Ga 27: -1.15 -2.95 -1.03; O 102: -1.03 -3.44 0.78; O 158: 0.98 -2.77 2.94; Zn 70: -2.07 2.96 3.01; Ga 17: -1.47 2.37 -2.27; O 82: -3.23 3.28 1.52; O 161: 2.55 0.47 -2.57; O 165: -2.28 -3.69 3.23; Ga 45: -3.82 -3.14 4.09; Zn 69: 3.49 1.35 0.35; O 123: 0.54 -3.97 -1.19; O 143: -0.83 3.62 -1.12; O 93: -4.92 -0.76 -1.30", "nuclei": [{"nucleus": "²H of atom 173", "is": "an H on metal", "neighbours_(and_how_many_O_each_metal_has)": "Zn at 1.72 Å (4 O), Ga at 1.78 Å (4 O); nearest O at 2.57 and 2.66 Å", "C_Q_MHz": {"r²SCAN": 0.054, "LAK": 0.055, "HSE06": 0.057}, "η": {"r²SCAN": 0.32, "LAK": 0.31, "HSE06": 0.32}}, {"nucleus": "²H of atom 174", "is": "a hydroxyl's H", "neighbours_(and_how_many_O_each_metal_has)": "nearest O at 0.983 and 1.90 Å; its O has Zn at 1.99 Å (4 O), Ga at 2.04 Å (5 O), Zn at 2.17 Å (4 O)", "C_Q_MHz": {"r²SCAN": 0.243, "LAK": 0.242, "HSE06": 0.244}, "η": {"r²SCAN": 0.03, "LAK": 0.03, "HSE06": 0.03}}, {"nucleus": "¹⁷O of atom 149", "is": "a hydroxyl's O", "neighbours_(and_how_many_O_each_metal_has)": "Zn at 1.99 Å (4 O), Ga at 2.04 Å (5 O), Zn at 2.17 Å (4 O); H at 0.983 Å", "from_the_defect_Å": 0.98, "in_the_perfect_film": "Ga at 1.90 Å (5 O), Zn at 1.91 Å (4 O), Zn at 1.98 Å (4 O)", "moved_from_there_Å": 0.17, "in_the_perfect_film_in_r²SCAN": {"C_Q_MHz": 3.68, "η": 0.69}, "C_Q_MHz": {"r²SCAN": -5.01, "LAK": -5.31, "HSE06": -5.04}, "η": {"r²SCAN": 0.73, "LAK": 0.67, "HSE06": 0.72}}, {"nucleus": "⁶⁷Zn of atom 64", "is": "the nearest metal to an H on metal", "neighbours": "O at 1.99, 2.07, 2.11 and 2.49 Å; H at 1.72 Å; nearest metal Ga at 2.93 Å", "from_the_defect_Å": 1.72, "in_the_perfect_film": "O at 1.91, 1.92, 2.19 and 2.33 Å; nearest metal Ga at 2.87 Å", "moved_from_there_Å": 0.91, "in_the_perfect_film_in_r²SCAN": {"C_Q_MHz": -42.2, "η": 0.77}, "C_Q_MHz": {"r²SCAN": 20.9, "LAK": 21.4, "HSE06": 21.4}, "η": {"r²SCAN": 0.78, "LAK": 0.79, "HSE06": 0.79}}], "other_atoms_within_4_Å": {"columns": "the atom (and its neighbours), its distance from the defect in Å, C_Q in MHz in the perfect film in r²SCAN, the same here in r²SCAN, LAK and HSE06, and η here in r²SCAN", "rows": ["Ga 22 (4 O and 1 H, was 5 O) 1.78 15.3 9.7 9.8 9.9 0.48", "O 76 (Ga2Zn, was Ga2Zn2) 1.90 4.77 4.58 4.34 4.71 0.05", "O 113 (Ga3) 2.28 6.07 5.81 5.51 5.97 0.09", "O 146 (InGa2Zn) 2.39 1.74 1.52 1.49 1.56 0.68", "O 166 (Ga3) 2.57 4.50 4.41 4.23 4.51 0.69", "Ga 50 (4 O) 2.58 13.2 22.1 22.4 22.7 0.86", "Ga 56 (5 O) 2.58 -12.5 11.2 11.3 11.7 0.56", "Ga 23 (4 O) 2.66 25.7 26.7 26.6 27.3 0.10", "O 132 (GaZn3, was GaZn2) 2.66 3.36 -2.71 -2.59 -2.83 0.52", "O 141 (InGa2) 2.69 5.45 5.95 5.57 6.16 0.21", "In 3 (5 O, was 6 O) 2.72 158 204 201 217 0.65", "Zn 61 (4 O) 2.76 -16.2 30.8 31.0 31.2 0.68", "Ga 25 (4 O) 2.77 15.9 13.6 13.6 14.0 0.63", "O 126 (Ga2Zn) 2.84 5.93 5.85 5.51 6.02 0.50", "O 96 (Ga3Zn) 2.85 2.64 3.96 3.75 4.13 0.86", "Ga 51 (5 O) 2.91 -8.9 -14.9 -15.1 -15.8 0.29", "O 77 (Ga3) 2.92 4.50 3.77 3.53 3.93 0.90", "O 73 (InGaZn2) 2.92 1.96 1.77 1.59 1.91 0.62", "Zn 63 (4 O) 2.93 18.7 18.6 18.9 18.8 0.54", "O 171 (InGa2) 3.01 5.87 6.56 6.15 6.76 0.19", "O 74 (InGaZn) 3.13 5.25 5.59 5.14 5.83 0.55", "Zn 62 (4 O) 3.19 -10.9 8.8 9.1 9.1 0.35", "O 104 (Ga3Zn, was Ga3) 3.20 3.69 -2.69 -2.54 -2.80 0.78", "Ga 27 (5 O) 3.21 24.4 20.7 20.8 21.2 0.44", "O 102 (InGaZn) 3.26 4.93 5.03 4.64 5.24 0.20", "O 158 (InGaZn) 3.45 5.06 5.44 5.11 5.65 0.88", "Zn 70 (5 O) 3.50 16.7 -12.1 -12.2 -12.6 0.94", "Ga 17 (4 O) 3.59 -19.6 15.1 15.2 15.9 0.89", "O 82 (InZn2) 3.63 5.72 5.53 5.15 5.73 0.62", "O 161 (Ga3) 3.65 4.34 4.60 4.37 4.77 0.70", "O 165 (Ga2Zn) 3.65 5.45 5.39 5.04 5.58 0.41", "Ga 45 (4 O) 3.65 -9.8 -11.1 -11.1 -11.7 0.78", "Zn 69 (4 O) 3.65 23.5 22.1 22.5 22.5 0.64", "O 123 (InGa2Zn) 3.83 2.52 2.56 2.49 2.57 0.65", "O 143 (Ga2Zn) 3.87 6.06 6.19 5.76 6.41 0.24", "O 93 (Ga3) 3.94 5.79 6.17 5.73 6.40 0.07"]}, "run_times": ["r²SCAN ground state, with core levels and field gradients, in VASP, 2 runs (174 to 175 atoms): 545 to 761 s each on 16 vCPUs (AMD EPYC).", "LAK ground state, with core levels and field gradients, in VASP (175 atoms): 729 s on 16 vCPUs (Intel Xeon).", "HSE06 ground state, with core levels and field gradients, in VASP (175 atoms): 2,796 s on 16 vCPUs (Intel Xeon)."]}